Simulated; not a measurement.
{"formula": "Na2UN3", "space_group": "C2/m", "property": "refractive index and optical absorption", "method": {"name": "r²SCAN by independent particles, moved to HSE06's gap, without excitons, local fields, phonons or spin–orbit coupling", "program": "dft", "known_error": "In our tests on 54 crystals with direct gaps over 1.2 eV, it missed the refractive index measured below the gap by 3% on average, while Abbe numbers were about a quarter too high, and absorption near the edge was often only half the measured."}, "notes": ["The onsets share the error of HSE06's gap. In our three tests on gaps that end in an empty f level, HSE06 without spin–orbit coupling lay 0 to 1.1 eV above the measured optical gap.", "Coordinates of k are in the reciprocal axes of the conventional cell.", "The remaining notes are on the crystal's structure and ground state.", "In our tests against measurement, r²SCAN bound U₂N₃ too strongly, by 0.12 to 0.15 eV per atom, though it had UN's formation energy right.", "The ground state's two gaps alone don't show whether spin–orbit coupling has inverted the bands.", "With spin–orbit coupling a gap in r²SCAN is usually too narrow, unless the bands are inverted, so it needn't be nearer the real one than the gap without."], "caution": "Some of these results are doubtful; see the notes after them.", "structure": {"cell": {"a": 5.761, "b": 10.72, "c": 5.88, "beta": 106.41}, "sites": [["Na", "2a", 0, 0, 0], ["Na", "2d", 0, 0.5, 0.5], ["Na", "4g", 0, 0.3405, 0], ["U", "4h", 0, 0.1595, 0.5], ["N", "4i", 0.1918, 0, 0.6927], ["N", "8j", 0.2098, 0.1823, 0.2975]], "relaxed_in": "r²SCAN", "starting_structure": "a calculated one from the Alexandria database"}, "values": {"refractive_index_at_long_wavelengths": 2.91, "electronic_permittivity": 8.73, "refractive_index_at_589_nm": 2.17, "refractive_index_at_589_nm_by_polarisation": {"along b": 0.94, "at 45° from c": 2.22, "at 29° from a": 3.36}, "birefringence_at_long_wavelengths": 1.214, "birefringence_at_589_nm": 2.421, "abbe_number": null, "onset_of_direct_absorption_at_1_per_μm_eV": 1.08, "onset_above_band_gap_eV": 0.1, "onset_of_direct_absorption_at_10_per_μm_eV": 1.37, "direct_absorption_at_589_nm_per_μm": 19, "efficiency_of_an_ideal_solar_cell_0.5_μm_thick_by_direct_absorption_percent": 28.1}, "ground_state": {"method": "r²SCAN", "program": "dft", "energy_above_hull_meV_per_atom": 63, "magnetic_order": "none"}, "notes_on_the_results": {"notes": ["Every transition is moved up by 0.62 eV, which makes the least direct gap 1.08 eV, as in HSE06. The band gap in HSE06 is 0.98 eV, and without phonons nothing is absorbed between the two.", "The transition across r²SCAN's least direct gap, at a point near k = (0.03, 0, −0.22), is weak: its Kane energy 2|p|²/m is 0.15 eV, as a mean over polarisations. No transition at that point up to 3.0 eV higher has a mean Kane energy of 1 eV.", "Some polarisation reaches 1 per μm at 1.08 eV, and at 1.45 eV all of them do, a spread of 0.37 eV. The first polarisation lies along b and the last at 28° from c, 90° apart.", "Up to 8 eV, the mean ε₂, smoothed by 0.1 eV, has peaks of 8.0 at 1.6 eV, 5.5 at 3.3 eV, 4.6 at 5.7 eV and 4.8 at 7.8 eV.", "Light of 589 nm lies above the direct gap, so the index there is the real part of a complex one, which we haven't tested and which can change fast with the wavelength. The mean index doesn't rise from 656 nm to 486, where it is 2.44 and 2.41, so it has no Abbe number.", "The mean indices, the absorption, its onsets and the efficiency are from n and k averaged over the three principal polarisations, whose permittivities are the eigenvalues of the complex tensor. The electronic permittivity is the mean of those eigenvalues in the static limit, and so needn't be the mean index squared. At 589 nm the three polarisations have indices of 0.94, 2.22 and 3.36, and coefficients 4πk/λ of 35, 18 and 4.6 per μm. The onsets that are given for single polarisations are for linear ones, which needn't be these. Where the polarisations differ much, a real film or powder can be far from their mean, depending on its grains' size and orientation. Strong transitions at lower photon energies push at least one polarisation's ε₁ near or below zero there. Local fields and those transitions' lifetimes would move and weaken that resonance, so the values at this wavelength are only rough.", "Sunlight (AM1.5G) offers 49.4 mA/cm² above the band gap of 0.98 eV, of which a film 500 nm thick on a mirror, with no reflection at its front, absorbs 44.5 by direct transitions. With only the radiative loss of a perfect absorber with that gap, a film's efficiency would be 28.1%. That is as uncertain as the absorption near the edge.", "The shift exceeds the gap that it corrects, so the strength of the absorption near the edge is uncertain. With an empty 5f shell, the real absorption can begin far under HSE06's gap. UO₃'s begins about 1 eV under it (Wei et al., Chem. Sci. 16, 6744, 2025), and uranyl salts absorb from 2.5 eV (Skrodzki et al., Sci. Rep. 8, 11629, 2018), though our HSE06 gives UO₂F₂ a gap of 5.0 eV. If p, d or f levels of uranium form a band edge, spin–orbit coupling mixes them, which can brighten a weak or forbidden transition, though not one that parity forbids, and can shrink the spread between polarisations. r²SCAN misplaces the f levels of uranium, so the transitions from or to them are unreliable.", "Spin–orbit coupling, which is left out, narrows the least direct gap by 0.30 eV, and may move the onsets by as much. A solar cell's efficiency could be far from this one.", "The remaining notes are on the crystal's structure and ground state.", "In r²SCAN, a gap as narrow as this crystal's is often half the real one, or less."]}, "run_times": {"this_property": ["HSE06 single point with band energies (12 atoms, 5×5×5 k-mesh, bands at 7 k-points): 2.6 min on 16 vCPUs (Intel Xeon).", "HSE06 single point (12 atoms, 5×5×5 k-mesh): 81 s on 16 vCPUs (Intel Xeon).", "r²SCAN single point with independent-particle optics (12 atoms, 192 k-points, 109 bands, k·p interpolation between the k-points): 1.7 min on 4 vCPUs (Intel Xeon).", "r²SCAN single point with independent-particle optics (12 atoms, 192 k-points, 1 k-point for the optics, 39 empty bands): 41 s on 4 vCPUs (Intel Xeon).", "Together these used 72 vCPU-minutes."]}}